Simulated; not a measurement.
{"material": "amorphous La₉₀Al₁₀ oxide", "nominal_atomic_percent": {"Al": 4.0, "La": 36.0, "O": 60.0}, "how_its_cells_were_made": "The learned potential PET-MAD-S 1.6 cooled 6 melts of about 100 atoms (starting temperature 3700 to 4100 K) at 82 to 270 K/ps, with its pressure corrected to DFT's, to 45% of their starting temperature, and then to 300 K in a few ps. VASP, in r²SCAN+rVV10 without spin, then relaxed each glass's atoms and volume at 0 K. Springs kept the hot anions from pairing. So fast a quench leaves more disorder than a real glass has, and the composition may really crystallise or unmix.", "cell": "Number 1 of 6. One cell's values scatter about the glass's.", "atoms_in_the_cell": {"Al": 4, "La": 36, "O": 60}, "structure": {"method": "A learned potential's quench, last relaxed in r²SCAN+rVV10 by our DFT code.", "cubic_cell_side_angstrom": 11.844, "positions_angstrom": {"Al": [[5.33, 10.3, 2.31], [10.25, 5.5, 1.04], [7.77, 9.3, 3.86], [9.01, 4.89, 7.01]], "La": [[1.58, 7.53, 9.34], [6.58, 1.22, 3.32], [10.55, 10.98, 4.19], [3.24, 10.88, 9.84], [4.76, 7.96, 4.53], [5.26, 7.84, 8.46], [2.3, 11.52, 2.63], [3.26, 4.19, 8.87], [5.93, 4.75, 2.56], [11.47, 4.5, 9.89], [0.59, 1.45, 11.63], [7.17, 10.7, 6.98], [0.19, 8.77, 0.47], [0.7, 7.44, 3.65], [5.98, 1.75, 9.13], [9.72, 11.19, 1.04], [6.89, 10.58, 10.79], [1.79, 9.71, 6.47], [7.95, 7.8, 1.14], [4.06, 8.09, 0.34], [4.26, 1.93, 0.51], [2.08, 5.12, 0.57], [8.66, 2.68, 0.45], [6.35, 5.13, 10.64], [9.98, 8.15, 6.54], [8.98, 5.75, 4.06], [9.3, 7.44, 9.82], [10.76, 10.7, 8.93], [0.62, 1.33, 6.7], [11.47, 2.99, 2.91], [8.97, 2.04, 5.42], [0.29, 4.84, 6.31], [2.93, 3.73, 3.96], [6.0, 4.35, 6.2], [4.28, 0.96, 6.09], [9.29, 2.0, 8.77]], "O": [[9.97, 4.17, 5.62], [5.11, 0.38, 10.75], [9.46, 4.33, 2.19], [1.68, 3.43, 10.61], [2.0, 3.16, 6.1], [10.72, 1.49, 1.34], [3.87, 9.35, 2.55], [7.31, 7.59, 3.53], [8.0, 6.07, 6.23], [6.42, 2.79, 1.45], [11.38, 11.13, 11.12], [0.95, 4.96, 3.76], [11.3, 1.43, 4.67], [2.53, 0.24, 0.16], [5.72, 8.78, 6.41], [10.37, 6.99, 1.96], [6.3, 10.26, 3.78], [7.95, 0.42, 0.28], [11.64, 4.5, 0.64], [8.68, 9.72, 5.31], [8.99, 5.69, 11.62], [5.97, 6.38, 0.87], [2.33, 11.67, 5.12], [3.83, 4.17, 1.76], [7.43, 3.75, 4.31], [10.04, 5.74, 8.14], [11.69, 8.74, 8.13], [3.32, 6.27, 10.65], [5.2, 5.51, 8.31], [1.3, 5.43, 8.33], [4.95, 11.6, 7.91], [11.58, 6.98, 10.76], [10.92, 6.62, 5.11], [2.11, 9.1, 11.09], [2.49, 7.95, 5.06], [1.8, 7.28, 1.47], [1.75, 2.09, 2.29], [6.19, 9.49, 1.02], [6.82, 0.88, 5.8], [11.65, 9.33, 5.28], [7.65, 3.16, 10.24], [4.91, 9.32, 10.34], [4.74, 5.54, 4.5], [4.73, 3.32, 10.49], [8.78, 9.28, 8.31], [8.96, 9.63, 2.62], [4.76, 0.13, 2.2], [9.11, 9.23, 11.46], [11.32, 3.06, 7.86], [7.81, 0.13, 8.99], [0.26, 10.28, 2.4], [4.84, 2.5, 4.39], [10.47, 2.46, 10.59], [7.04, 7.27, 10.02], [1.24, 11.49, 8.26], [8.83, 0.79, 3.45], [8.02, 3.48, 7.38], [10.18, 0.36, 7.11], [4.64, 2.77, 7.48], [3.08, 8.87, 8.21]]}}, "density": {"method": "The volume that VASP's r²SCAN+rVV10 gave after the learned potential's quench.", "known_error": "It was 4% from the measured density (root mean square) in 45 oxide glasses and dense films.", "g_per_cm3": 6.07}, "thermal_conductivity": {"method": "Calculated by the harmonic theory of Allen and Feldman, in r²SCAN+rVV10 without spin, by our plane-wave PAW DFT code. That relaxed the cell's atoms again at its volume, to 0.003 eV/Å, and found its force constants by perturbation theory, at 500 eV and Γ. They were interpolated to 4×4×4 wavevectors, with the long-ranged forces of the Born charges. A mode's diffusivity sums its couplings to the others by the heat flux, and we gave that sum's delta function a Gaussian's standard deviation of 0.8 meV, which is four spacings of the lower half of the modes. The modes have Bose–Einstein statistics, and the structure is frozen at every temperature. Anharmonicity, the long free paths of sound waves, any electrons' heat and a film's interfaces are left out.", "known_error": "It usually reads low, and it failed its check on films. For about 55 bulk oxide glasses at room temperature, it gave a median 0.8 of the measured value, and 0.65 to 1.1 for eight in ten. About a quarter of those were measured as diffusivities, which we multiplied by our own heat capacities. For 19 oxide and nitride films the median was 0.8 too, but that range was 0.5 to 1.6, and it predicted the changes between one laboratory's films no better than assuming none. In–Zn and In–Ga–Zn oxides read 0.45 to 0.75, and no oxide of Hf or Zr could be checked. Other temperatures are nearly unchecked, and the cold values can be much lower still, as Si₃N₄'s was at 100 K.", "at_300_k_w_per_m_k": 0.708, "along_x_y_and_z_at_300_k_w_per_m_k": [0.734, 0.684, 0.705], "by_temperature_w_per_m_k": {"100 K": 0.43, "150 K": 0.554, "200 K": 0.63, "250 K": 0.677, "300 K": 0.708, "400 K": 0.742, "500 K": 0.76, "600 K": 0.771}}, "dielectric_response": {"method": "Perturbation theory in r²SCAN+rVV10 by our DFT code, on a shifted 2×2×2 mesh, with the ions' part from the harmonic modes at Γ. One soft mode can dominate that part in a cell.", "known_error": "These weren't themselves checked against measurements. In 356 oxide cells both constants were a median 2% above those of a method in VASP, whose static constant erred by about 25% against measured oxides. That one was 1.6 to 1.8 times too high for five of nine films with much La or Zr, and only 0.4 to 0.6 of the four highest measured constants, those of Nb₂O₅, SrTa₂O₆, LaLuO₃ and a bismuth borate.", "electronic_dielectric_constant": 4.22, "static_dielectric_constant": 25.9, "mean_born_charges_e": {"Al": 2.55, "La": 4.05, "O": -2.6}}, "notes_on_the_results": {"remarks": ["1 of the 6 melts showed Bragg peaks at first, and ended amorphous only when cooled again, faster."]}, "run_times": ["r²SCAN+rVV10 relaxation, perturbation theory with a field and Allen–Feldman sums in our DFT code (100 atoms): 723 s on 16 vCPUs (AMD EPYC)."]}